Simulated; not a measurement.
{"formula": "La2AgAl3Ge4", "space_group": "P-4m2", "property": "orbital make-up of the electronic states", "method": {"name": "r²SCAN, with Löwdin's projections of the states", "program": "our DFT code", "known_error": "In our tests on 61 crystals, our DFT code and VASP agreed within 0.05 eV on a centre and 1 point on a share nine times in ten, but another choice of orbitals often changes a share by 10 to 60% of itself, and typically moves a centre by 0.1 eV, or by 0.3 for an early metal's d and 0.7 for a metal's p."}, "notes": ["Our DFT code projects the states on free atoms' orbitals, made orthogonal by Löwdin's method, and our own script averages over energy, so counts and shares are approximate.", "A shell's centre is the mean energy of the middle 80% of its filled states, over all its element's atoms, and its marks are the means around their 10% and 90% points. Its count includes its share of the bonds, so a formally empty shell has one too.", "Energies are from the Fermi level, and states are counted down to −12 eV, or −17 for La 5d, Al 3p, Ge 4s and Ge 4p. A shell may have gaps between its marks, so its centre is a mean and needn't be a level. Weight in a distant band can pull a mark far out, and the centre too.", "Densities of states are of both spins, and are converged to about 5%, except beside narrow peaks and in dips. Those at the Fermi level are averaged over about 0.1 eV, so beside a steep edge they take in its tail.", "The rest of the states lies in shells that aren't named, such as most elements' outer s, or in no orbital, as between the atoms. Most metals' empty p shells aren't projected on, so their neighbours' counts and shares take in part of that weight.", "The d shell of La is wide enough to take in part of the neighbours' states, so its weight in the filled states and at the Fermi level can be too high.", "The f shell of La is empty in the free atom, so its count is mixed in from other states, and its weight in the filled states and at the Fermi level depends much on the projection."], "structure": {"cell": {"a": 4.686, "c": 9.655}, "sites": [["La", "2g", 0, 0.5, 0.2547], ["Ag", "1a", 0, 0, 0], ["Al", "1b", 0.5, 0.5, 0], ["Al", "2g", 0, 0.5, 0.6104], ["Ge", "1c", 0.5, 0.5, 0.5], ["Ge", "1d", 0, 0, 0.5], ["Ge", "2g", 0, 0.5, 0.8675]], "relaxed_in": "r²SCAN", "starting_structure": "a calculated one from the Alexandria database"}, "values": {"filled_shells": {"La 5d": {"electrons_per_atom": 2.0, "centre_eV": -3.08, "lower_mark_eV": -8.4, "upper_mark_eV": -0.6}, "La 4f": {"electrons_per_atom": 0.2, "centre_eV": -1.54, "lower_mark_eV": -5.0, "upper_mark_eV": -0.2}, "Ag 4d": {"electrons_per_atom": 9.7, "centre_eV": -5.63, "lower_mark_eV": -6.3, "upper_mark_eV": -4.3}, "Al 3p": {"electrons_per_atom": 1.9, "centre_eV": -4.68, "lower_mark_eV": -10.0, "upper_mark_eV": -1.1}, "Ge 4s": {"electrons_per_atom": 1.3, "centre_eV": -8.96, "lower_mark_eV": -10.9, "upper_mark_eV": -3.0}, "Ge 4p": {"electrons_per_atom": 3.0, "centre_eV": -3.42, "lower_mark_eV": -6.6, "upper_mark_eV": -1.0}}, "states_at_the_fermi_level_per_eV_per_atom": 0.31, "mean_states_per_eV_per_atom_in_ranges_from_the_fermi_level": {"−1.5 to 0 eV": 0.33, "−0.3 to 0 eV": 0.33, "0 to 0.3 eV": 0.32, "0 to 1.5 eV": 0.81}, "shares_at_the_fermi_level_percent": {"Ge 4p": 27, "La 5d": 26, "Al 3p": 19, "La 4f": 9, "Ge 4s": 6, "Ag 4d": 1, "the rest": 13}, "states_at_the_fermi_level_per_eV_per_atom_of_its_element": {"La 5d": 0.39, "La 4f": 0.13, "Ag 4d": 0.034, "Al 3p": 0.2, "Ge 4s": 0.043, "Ge 4p": 0.21}}, "ground_state": {"method": "r²SCAN", "program": "our DFT code", "energy_above_hull_meV_per_atom": 116, "magnetic_order": "none"}, "notes_on_the_results": {"notes": ["Within 1.5 eV of the Fermi level the density of states, per eV and atom and averaged over about 0.1 eV, is highest (2.32) at the upper end of that range. Within 1.5 eV of the Fermi level it is lowest (0.25) at −0.65 eV."]}, "run_times": {"this_property": ["Our DFT code, r²SCAN single point with density of states (10 atoms, 256 k-points, 1,372-point k-mesh for the density of states): 26 s on 16 vCPUs (AMD EPYC)."]}}